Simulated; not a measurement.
{"material": "amorphous La₂Si₂O₇ on InP", "family": "amorphous insulators on silicon, germanium and other cubic channels", "design": {"channel": "InP", "host": "La", "guest": "Si", "share": 0.5, "nitrogen": 0}, "what": "one periodic stack of amorphous La₂Si₂O₇ and InP(001), with two interfaces", "formula": "In48La26O103P40Si26", "method": "A stack is periodic, with two abrupt interfaces on InP(001), and has no native oxide, interlayer, hydrogen or fixed charge. Both of the channel's faces end in In. The insulator has just enough extra anions to take the electrons of the faces' cut bonds. The insulator was melted and quenched between the faces by the learned potential PET-MAD, with every mass set to 25 u, under restraints that keep the channel whole, its back bonds free of anions, the anions apart and the film unpolarised. Then r²SCAN relaxed it for up to about eight steps at one k-point, with the channel's inner planes held, and lined up the two sides by the potentials at their atoms. The insulator's edges are medians over 6 cells of the glass alone, which PET-MAD quenched and r²SCAN relaxed. They are from PBE0 with 1/ε∞ of exact exchange, in one snapshot of PET-MAD's zero-point and 300 K vibrations. The channel's edges are HSE06's at r²SCAN's lattice, with the valence edge raised as spin–orbit coupling raises r²SCAN's. The code is our DFT code, but for the channel's lattice and spin–orbit shift and the glass's ε∞, which are VASP's.", "check_against_measurements": {"summary": "This method failed its check, against internal photoemission from one group on 12 channels and photoemission from seven groups on silicon. Between channels, a change in the insulator's conduction edge over the channel's valence edge was 0.68 eV off (root mean square), where 0.5 was allowed and predicting no change gives 0.70. A change of insulator was 0.69 eV off for electrons, against 0.64, and 0.87 for holes, against 0.92. Without silica, both were about twice as far off as predicting no change. Against internal photoemission, the conduction edges of insulators other than silica lay 0.5 eV too low on silicon, on average, and 0.5 eV too high on germanium. Barriers for holes were 0.7 eV too high on average, and Al₂O₃'s and HfO₂'s on silicon 0.9 to 2.3 eV too high. Nine of the alloy channels weren't compared, SiGe among them. The channel's gap, which the barrier for electrons subtracts, is unchecked, as are the density, the permittivity and the bonds.", "properties": {}}, "caveats": ["The potential feels no long-range field, and it sets where the ions near the interface end up, and so the interface's dipole. Melting eight pairs again in r²SCAN moved their mean barriers by up to 0.7 eV, and the standard errors leave that out.", "A stack has a gap if r²SCAN gives it over 0.3 eV at its one k-point. The others are averaged in, and the mean is unsound if they are the majority.", "By our own rule, a cell is partly crystallised if its cations' strongest Bragg peak is over half a perfect crystal's. Glassy ones have 0.15 to 0.4 of it, and some lie between.", "The hybrid's gaps of these glasses can miss those of real films by about 2 eV either way. Silica's is 9.9 eV against a measured 8.9 (Afanas'ev and Stesmans, 2000)."], "this_stack": {"electron_barrier_ev": 2.924, "hole_barrier_ev": 2.497, "r2scan_gap_at_one_k_point_ev": 1.836}, "mean_of_all_stacks": {"electron_barrier_ev": 3.296, "hole_barrier_ev": 2.125, "percent_with_a_gap": 100.0}, "partly_crystallised": false, "strongest_bragg_peak_of_the_cations": 0.203, "mean_atom_of_the_channel_faces": {"bonds_to_insulator_anions": 2.312, "bonds_to_insulator_cations": 0.188, "bonds_along_the_face": 0.0, "share_with_under_four_bonds": 0.0}, "largest_force_left_ev_angstrom": 0.173, "quench_ps": 14.1, "structure_from_learned_potential": {"lattice_angstrom": [[11.81, 0.0, 0.0], [0.0, 11.81, 0.0], [0.0, 0.0, 33.13]], "sites_fractional": [["In", 0.0315, 0.0254, 0.4527], ["In", 0.2551, 0.2505, 0.4415], ["In", 0.9809, 0.4871, 0.44], ["In", 0.2598, 0.7557, 0.4476], ["In", 0.5327, 0.0418, 0.4571], ["In", 0.7497, 0.2478, 0.4412], ["In", 0.4777, 0.4654, 0.4505], ["In", 0.7172, 0.7462, 0.4446], ["P", 0.1219, 0.3748, 0.399], ["P", 0.3879, 0.1231, 0.4022], ["P", 0.131, 0.8815, 0.4049], ["P", 0.3795, 0.6208, 0.4036], ["P", 0.6206, 0.3759, 0.4012], ["P", 0.8881, 0.1234, 0.4029], ["P", 0.6201, 0.8909, 0.4018], ["P", 0.8651, 0.6309, 0.4027], ["In", 0.999, 0.2488, 0.3552], ["In", 0.2554, 0.0029, 0.3576], ["In", 0.0024, 0.754, 0.3585], ["In", 0.2519, 0.5037, 0.3568], ["In", 0.4999, 0.2494, 0.3554], ["In", 0.7551, 0.0014, 0.3574], ["In", 0.5014, 0.7536, 0.358], ["In", 0.7486, 0.5008, 0.3562], ["P", 0.125, 0.125, 0.3119], ["P", 0.375, 0.375, 0.3119], ["P", 0.125, 0.625, 0.3119], ["P", 0.375, 0.875, 0.3119], ["P", 0.625, 0.125, 0.3119], ["P", 0.875, 0.375, 0.3119], ["P", 0.625, 0.625, 0.3119], ["P", 0.875, 0.875, 0.3119], ["In", 0.0, 0.0, 0.2673], ["In", 0.25, 0.25, 0.2673], ["In", 0.0, 0.5, 0.2673], ["In", 0.25, 0.75, 0.2673], ["In", 0.5, 0.0, 0.2673], ["In", 0.75, 0.25, 0.2673], ["In", 0.5, 0.5, 0.2673], ["In", 0.75, 0.75, 0.2673], ["P", 0.125, 0.375, 0.2228], ["P", 0.375, 0.125, 0.2228], ["P", 0.125, 0.875, 0.2228], ["P", 0.375, 0.625, 0.2228], ["P", 0.625, 0.375, 0.2228], ["P", 0.875, 0.125, 0.2228], ["P", 0.625, 0.875, 0.2228], ["P", 0.875, 0.625, 0.2228], ["In", 0.0, 0.25, 0.1782], ["In", 0.25, 0.0, 0.1782], ["In", 0.0, 0.75, 0.1782], ["In", 0.25, 0.5, 0.1782], ["In", 0.5, 0.25, 0.1782], ["In", 0.75, 0.0, 0.1782], ["In", 0.5, 0.75, 0.1782], ["In", 0.75, 0.5, 0.1782], ["P", 0.125, 0.125, 0.1337], ["P", 0.375, 0.375, 0.1337], ["P", 0.125, 0.625, 0.1337], ["P", 0.375, 0.875, 0.1337], ["P", 0.625, 0.125, 0.1337], ["P", 0.875, 0.375, 0.1337], ["P", 0.625, 0.625, 0.1337], ["P", 0.875, 0.875, 0.1337], ["In", 0.9994, 0.9951, 0.0868], ["In", 0.2495, 0.249, 0.0899], ["In", 0.0027, 0.4976, 0.0891], ["In", 0.2544, 0.7451, 0.089], ["In", 0.5089, 0.9937, 0.0913], ["In", 0.7545, 0.2462, 0.0902], ["In", 0.5036, 0.5022, 0.0895], ["In", 0.7528, 0.7503, 0.087], ["P", 0.125, 0.3689, 0.0448], ["P", 0.3929, 0.1311, 0.0506], ["P", 0.1277, 0.8613, 0.0407], ["P", 0.3853, 0.6286, 0.0425], ["P", 0.639, 0.3821, 0.0476], ["P", 0.8711, 0.1223, 0.0422], ["P", 0.6294, 0.8833, 0.0411], ["P", 0.8848, 0.6255, 0.0413], ["In", 0.9994, 0.2434, 0.9971], ["In", 0.2748, 0.9951, 0.0118], ["In", 0.0582, 0.6906, 0.9967], ["In", 0.277, 0.475, 0.005], ["In", 0.5068, 0.2642, 0.0055], ["In", 0.7087, 0.0485, 0.9964], ["In", 0.4911, 0.7718, 0.9963], ["In", 0.7832, 0.4733, 0.9999], ["La", 0.5681, 0.9132, 0.8055], ["O", 0.1174, 0.1899, 0.5549], ["Si", 0.3343, 0.9887, 0.6293], ["O", 0.1611, 0.6904, 0.5623], ["O", 0.9679, 0.398, 0.8023], ["La", 0.2636, 0.3942, 0.7269], ["O", 0.1571, 0.0429, 0.9271], ["O", 0.1807, 0.8925, 0.5208], ["La", 0.8202, 0.7911, 0.9366], ["Si", 0.7542, 0.1755, 0.7487], ["O", 0.1302, 0.6913, 0.4858], ["Si", 0.0141, 0.0455, 0.9199], ["O", 0.1748, 0.4443, 0.5801], ["La", 0.1079, 0.0749, 0.736], ["Si", 0.0971, 0.4037, 0.6166], ["O", 0.0581, 0.328, 0.7349], ["O", 0.3939, 0.6868, 0.7111], ["O", 0.3659, 0.7234, 0.4985], ["La", 0.4674, 0.1261, 0.7137], ["O", 0.0625, 0.1525, 0.6689], ["O", 0.5128, 0.6754, 0.6395], ["O", 0.6215, 0.6886, 0.9636], ["O", 0.9816, 0.7918, 0.5404], ["O", 0.8431, 0.3844, 0.4697], ["O", 0.1661, 0.1244, 0.4724], ["La", 0.263, 0.0806, 0.5358], ["Si", 0.3085, 0.4802, 0.8354], ["O", 0.8264, 0.0624, 0.7333], ["O", 0.287, 0.4948, 0.7875], ["Si", 0.4139, 0.6229, 0.6682], ["O", 0.6837, 0.4735, 0.9459], ["O", 0.3984, 0.8194, 0.7861], ["O", 0.5536, 0.9882, 0.8759], ["O", 0.1681, 0.1481, 0.9944], ["Si", 0.5006, 0.7618, 0.5026], ["O", 0.9208, 0.5489, 0.8587], ["O", 0.5151, 0.5739, 0.9039], ["O", 0.0232, 0.4617, 0.5026], ["La", 0.4511, 0.6297, 0.7775], ["O", 0.429, 0.4875, 0.6767], ["La", 0.8674, 0.2193, 0.6573], ["O", 0.6124, 0.4932, 0.7606], ["O", 0.9298, 0.713, 0.6675], ["O", 0.2637, 0.1895, 0.6988], ["O", 0.298, 0.6364, 0.642], ["O", 0.9909, 0.7497, 0.7438], ["O", 0.4538, 0.0928, 0.7928], ["La", 0.6083, 0.3966, 0.6925], ["Si", 0.6826, 0.9871, 0.8935], ["Si", 0.9452, 0.8123, 0.7011], ["O", 0.9509, 0.3388, 0.8779], ["Si", 0.4757, 0.2675, 0.5245], ["O", 0.5342, 0.7405, 0.5499], ["La", 0.7885, 0.6896, 0.8299], ["O", 0.6679, 0.2073, 0.7131], ["Si", 0.4578, 0.6723, 0.8744], ["O", 0.6973, 0.5987, 0.698], ["La", 0.7567, 0.0988, 0.5468], ["La", 0.37, 0.9632, 0.9057], ["O", 0.9071, 0.3815, 0.9671], ["O", 0.3967, 0.3745, 0.9748], ["Si", 0.7518, 0.9425, 0.7391], ["O", 0.9182, 0.9798, 0.4985], ["O", 0.8342, 0.4883, 0.5445], ["O", 0.7616, 0.3896, 0.841], ["O", 0.2359, 0.1759, 0.7889], ["Si", 0.6358, 0.593, 0.9279], ["O", 0.2568, 0.9395, 0.7409], ["O", 0.2506, 0.1056, 0.6246], ["O", 0.7915, 0.9123, 0.5578], ["O", 0.3822, 0.8985, 0.9738], ["O", 0.9612, 0.7789, 0.8248], ["La", 0.939, 0.6234, 0.5878], ["O", 0.7081, 0.1501, 0.7932], ["O", 0.4197, 0.3992, 0.8396], ["Si", 0.2126, 0.1596, 0.9483], ["O", 0.5063, 0.2595, 0.6416], ["La", 0.4062, 0.3128, 0.9061], ["O", 0.8268, 0.3903, 0.6753], ["O", 0.9579, 0.9249, 0.928], ["O", 0.1734, 0.7867, 0.7894], ["O", 0.7557, 0.6485, 0.6007], ["O", 0.3547, 0.6074, 0.8492], ["O", 0.163, 0.5674, 0.9702], ["O", 0.0313, 0.5074, 0.6368], ["Si", 0.2767, 0.8804, 0.7842], ["O", 0.1878, 0.3273, 0.6449], ["O", 0.3967, 0.549, 0.5615], ["O", 0.8229, 0.5829, 0.7657], ["O", 0.3179, 0.4012, 0.4681], ["O", 0.513, 0.8928, 0.4899], ["O", 0.0404, 0.904, 0.6927], ["O", 0.4373, 0.1597, 0.4963], ["Si", 0.1895, 0.1881, 0.6575], ["Si", 0.6978, 0.5987, 0.7474], ["Si", 0.9938, 0.2169, 0.5686], ["O", 0.0222, 0.9484, 0.781], ["Si", 0.9008, 0.4033, 0.5146], ["O", 0.9629, 0.6621, 0.9448], ["O", 0.3629, 0.2943, 0.5508], ["O", 0.2672, 0.8734, 0.6425], ["La", 0.6917, 0.7443, 0.6518], ["O", 0.9548, 0.148, 0.945], ["O", 0.9953, 0.317, 0.604], ["Si", 0.9692, 0.2958, 0.7696], ["O", 0.1501, 0.5573, 0.7114], ["O", 0.4066, 0.7756, 0.8989], ["Si", 0.0351, 0.8132, 0.7866], ["O", 0.7295, 0.6478, 0.8977], ["O", 0.3288, 0.1563, 0.86], ["O", 0.5807, 0.6653, 0.4781], ["O", 0.4352, 0.0152, 0.6597], ["O", 0.9108, 0.2729, 0.5327], ["La", 0.589, 0.3165, 0.8143], ["O", 0.6906, 0.9561, 0.9417], ["O", 0.8094, 0.7722, 0.4949], ["O", 0.6192, 0.9638, 0.733], ["O", 0.5815, 0.2818, 0.8819], ["O", 0.4592, 0.3151, 0.7347], ["O", 0.5675, 0.2154, 0.5589], ["Si", 0.5957, 0.2704, 0.6045], ["O", 0.7499, 0.8832, 0.8693], ["La", 0.1242, 0.2413, 0.8516], ["O", 0.0162, 0.0814, 0.8721], ["O", 0.6373, 0.1916, 0.9701], ["O", 0.7141, 0.207, 0.6127], ["O", 0.368, 0.9633, 0.5824], ["La", 0.7584, 0.2786, 0.9141], ["O", 0.6386, 0.7109, 0.7665], ["Si", 0.8715, 0.8664, 0.5218], ["O", 0.2817, 0.9733, 0.8217], ["La", 0.9584, 0.523, 0.7072], ["La", 0.2363, 0.5198, 0.519], ["La", 0.352, 0.7519, 0.5843], ["O", 0.5472, 0.7096, 0.8394], ["O", 0.6783, 0.1284, 0.4795], ["O", 0.9971, 0.1793, 0.7931], ["La", 0.623, 0.5578, 0.553], ["O", 0.7555, 0.0987, 0.8822], ["O", 0.2084, 0.4342, 0.8641], ["Si", 0.3309, 0.1068, 0.8141], ["Si", 0.8938, 0.4224, 0.8437], ["La", 0.8797, 0.0225, 0.8274], ["O", 0.7687, 0.8982, 0.7849], ["O", 0.5387, 0.3798, 0.5047], ["La", 0.3712, 0.4123, 0.608], ["O", 0.916, 0.1214, 0.5884], ["O", 0.8125, 0.8588, 0.706], ["O", 0.5944, 0.4088, 0.5988], ["O", 0.1775, 0.2728, 0.9241], ["Si", 0.1166, 0.7741, 0.5262], ["La", 0.0397, 0.4953, 0.9188], ["O", 0.3483, 0.1374, 0.9449], ["O", 0.8446, 0.2803, 0.749], ["La", 0.2025, 0.7532, 0.6939]]}, "structure_after_r2scan": {"lattice_angstrom": [[11.81, 0.0, 0.0], [0.0, 11.81, 0.0], [0.0, 0.0, 33.13]], "sites_fractional": [["In", 0.0226, 0.0109, 0.4502], ["In", 0.2568, 0.2383, 0.4416], ["In", 0.9839, 0.5002, 0.4446], ["In", 0.2438, 0.7488, 0.4482], ["In", 0.5148, 0.0287, 0.4525], ["In", 0.7387, 0.2372, 0.4387], ["In", 0.4716, 0.4726, 0.4483], ["In", 0.7061, 0.7309, 0.4432], ["P", 0.117, 0.3739, 0.4028], ["P", 0.3819, 0.1167, 0.3982], ["P", 0.1247, 0.8738, 0.4023], ["P", 0.3708, 0.6215, 0.402], ["P", 0.6138, 0.3738, 0.4009], ["P", 0.8832, 0.1188, 0.402], ["P", 0.6176, 0.884, 0.4014], ["P", 0.8609, 0.626, 0.4019], ["In", 0.9972, 0.2496, 0.3567], ["In", 0.2485, 0.9964, 0.3562], ["In", 0.9969, 0.7483, 0.3575], ["In", 0.2458, 0.4978, 0.3576], ["In", 0.4975, 0.2477, 0.3546], ["In", 0.7523, 0.9976, 0.3573], ["In", 0.4969, 0.7497, 0.3576], ["In", 0.7456, 0.495, 0.3562], ["P", 0.125, 0.125, 0.3119], ["P", 0.375, 0.375, 0.3119], ["P", 0.125, 0.625, 0.3119], ["P", 0.375, 0.875, 0.3119], ["P", 0.625, 0.125, 0.3119], ["P", 0.875, 0.375, 0.3119], ["P", 0.625, 0.625, 0.3119], ["P", 0.875, 0.875, 0.3119], ["In", 0.0, 0.0, 0.2673], ["In", 0.25, 0.25, 0.2673], ["In", 0.0, 0.5, 0.2673], ["In", 0.25, 0.75, 0.2673], ["In", 0.5, 0.0, 0.2673], ["In", 0.75, 0.25, 0.2673], ["In", 0.5, 0.5, 0.2673], ["In", 0.75, 0.75, 0.2673], ["P", 0.125, 0.375, 0.2228], ["P", 0.375, 0.125, 0.2228], ["P", 0.125, 0.875, 0.2228], ["P", 0.375, 0.625, 0.2228], ["P", 0.625, 0.375, 0.2228], ["P", 0.875, 0.125, 0.2228], ["P", 0.625, 0.875, 0.2228], ["P", 0.875, 0.625, 0.2228], ["In", 0.0, 0.25, 0.1782], ["In", 0.25, 0.0, 0.1782], ["In", 0.0, 0.75, 0.1782], ["In", 0.25, 0.5, 0.1782], ["In", 0.5, 0.25, 0.1782], ["In", 0.75, 0.0, 0.1782], ["In", 0.5, 0.75, 0.1782], ["In", 0.75, 0.5, 0.1782], ["P", 0.125, 0.125, 0.1337], ["P", 0.375, 0.375, 0.1337], ["P", 0.125, 0.625, 0.1337], ["P", 0.375, 0.875, 0.1337], ["P", 0.625, 0.125, 0.1337], ["P", 0.875, 0.375, 0.1337], ["P", 0.625, 0.625, 0.1337], ["P", 0.875, 0.875, 0.1337], ["In", 0.9992, 0.996, 0.0865], ["In", 0.2459, 0.2517, 0.0893], ["In", 0.0, 0.5003, 0.0891], ["In", 0.2513, 0.748, 0.0879], ["In", 0.5055, 0.9963, 0.0912], ["In", 0.7503, 0.2497, 0.0903], ["In", 0.4996, 0.5057, 0.0895], ["In", 0.75, 0.7525, 0.0876], ["P", 0.121, 0.3731, 0.0447], ["P", 0.3899, 0.1337, 0.0502], ["P", 0.1257, 0.865, 0.0392], ["P", 0.3833, 0.6311, 0.0417], ["P", 0.6352, 0.3873, 0.0478], ["P", 0.8669, 0.1238, 0.0441], ["P", 0.6264, 0.8839, 0.042], ["P", 0.8807, 0.6288, 0.0425], ["In", 0.9877, 0.2498, 0.9988], ["In", 0.2742, 0.9998, 0.0099], ["In", 0.0465, 0.6958, 0.9959], ["In", 0.2697, 0.481, 0.0042], ["In", 0.5026, 0.2697, 0.0058], ["In", 0.7083, 0.0479, 0.998], ["In", 0.491, 0.7751, 0.9959], ["In", 0.775, 0.4837, 0.9996], ["La", 0.5414, 0.9086, 0.815], ["O", 0.0854, 0.1547, 0.5477], ["Si", 0.2933, 0.9605, 0.6275], ["O", 0.1507, 0.6686, 0.5556], ["O", 0.9494, 0.3717, 0.8048], ["La", 0.2342, 0.3593, 0.7286], ["O", 0.1314, 0.0445, 0.9299], ["O", 0.1658, 0.8616, 0.5072], ["La", 0.8035, 0.7893, 0.9304], ["Si", 0.7206, 0.145, 0.7527], ["O", 0.1065, 0.6589, 0.4792], ["Si", 0.9895, 0.0501, 0.9226], ["O", 0.1538, 0.4198, 0.5796], ["La", 0.0751, 0.0534, 0.7384], ["Si", 0.068, 0.3763, 0.6133], ["O", 0.0199, 0.2944, 0.7356], ["O", 0.3497, 0.6699, 0.708], ["O", 0.3497, 0.6995, 0.4973], ["La", 0.4201, 0.0793, 0.7181], ["O", 0.0259, 0.1182, 0.6675], ["O", 0.4966, 0.6609, 0.6434], ["O", 0.6149, 0.6927, 0.96], ["O", 0.9701, 0.7716, 0.5366], ["O", 0.8378, 0.374, 0.4635], ["O", 0.1618, 0.1066, 0.4681], ["La", 0.2436, 0.0616, 0.5321], ["Si", 0.2987, 0.4679, 0.8327], ["O", 0.7942, 0.0334, 0.7368], ["O", 0.2764, 0.4781, 0.7846], ["Si", 0.3912, 0.6037, 0.6676], ["O", 0.6717, 0.4771, 0.9463], ["O", 0.3752, 0.8077, 0.7891], ["O", 0.5241, 0.0042, 0.8827], ["O", 0.1505, 0.1501, 0.9972], ["Si", 0.4822, 0.7458, 0.5], ["O", 0.9079, 0.5422, 0.8549], ["O", 0.5021, 0.5776, 0.9021], ["O", 0.9945, 0.4552, 0.5089], ["La", 0.4326, 0.6231, 0.7712], ["O", 0.4117, 0.4703, 0.678], ["La", 0.8339, 0.163, 0.6521], ["O", 0.5828, 0.4495, 0.7604], ["O", 0.9126, 0.6734, 0.6838], ["O", 0.2238, 0.1577, 0.6981], ["O", 0.2823, 0.6027, 0.6368], ["O", 0.9458, 0.7326, 0.7613], ["O", 0.4286, 0.0855, 0.7975], ["La", 0.5701, 0.3474, 0.6915], ["Si", 0.6547, 0.9942, 0.8982], ["Si", 0.9177, 0.779, 0.715], ["O", 0.9364, 0.3398, 0.8818], ["Si", 0.4483, 0.2654, 0.5198], ["O", 0.5172, 0.7266, 0.5471], ["La", 0.773, 0.6711, 0.8228], ["O", 0.6285, 0.171, 0.7184], ["Si", 0.4532, 0.6661, 0.8673], ["O", 0.6939, 0.5246, 0.6962], ["La", 0.7206, 0.0722, 0.5425], ["La", 0.3401, 0.956, 0.9057], ["O", 0.898, 0.3883, 0.9687], ["O", 0.3869, 0.3743, 0.9748], ["Si", 0.719, 0.9126, 0.7438], ["O", 0.902, 0.9491, 0.4902], ["O", 0.7933, 0.457, 0.5393], ["O", 0.746, 0.3774, 0.8447], ["O", 0.2108, 0.1681, 0.7908], ["Si", 0.6245, 0.5931, 0.9254], ["O", 0.2394, 0.944, 0.7481], ["O", 0.211, 0.0779, 0.6226], ["O", 0.7736, 0.8917, 0.5506], ["O", 0.3713, 0.8893, 0.9724], ["O", 0.9362, 0.7859, 0.8379], ["La", 0.9165, 0.5852, 0.5744], ["O", 0.6783, 0.1155, 0.7978], ["O", 0.4048, 0.3816, 0.8388], ["Si", 0.1913, 0.1588, 0.9507], ["O", 0.4664, 0.2351, 0.6346], ["La", 0.382, 0.3074, 0.9068], ["O", 0.8104, 0.329, 0.6721], ["O", 0.9348, 0.9288, 0.9305], ["O", 0.149, 0.7812, 0.7967], ["O", 0.7471, 0.6229, 0.6008], ["O", 0.3502, 0.5955, 0.8442], ["O", 0.1523, 0.5717, 0.9699], ["O", 0.9978, 0.4823, 0.631], ["Si", 0.2544, 0.8716, 0.7888], ["O", 0.1512, 0.2981, 0.6439], ["O", 0.3827, 0.5305, 0.5621], ["O", 0.7979, 0.5354, 0.7671], ["O", 0.3144, 0.3968, 0.4641], ["O", 0.4872, 0.8771, 0.4859], ["O", 0.017, 0.8646, 0.7036], ["O", 0.4077, 0.161, 0.4899], ["Si", 0.1518, 0.1587, 0.6566], ["Si", 0.6769, 0.5429, 0.7452], ["Si", 0.9644, 0.1903, 0.5624], ["O", 0.9982, 0.9383, 0.7878], ["Si", 0.8744, 0.382, 0.5105], ["O", 0.9474, 0.6623, 0.9452], ["O", 0.3345, 0.2967, 0.5452], ["O", 0.2273, 0.8416, 0.6373], ["La", 0.6858, 0.6908, 0.6595], ["O", 0.931, 0.1513, 0.9485], ["O", 0.9707, 0.2887, 0.5976], ["Si", 0.9343, 0.2697, 0.7722], ["O", 0.1193, 0.5177, 0.7063], ["O", 0.4066, 0.7828, 0.8849], ["Si", 0.0109, 0.806, 0.7978], ["O", 0.7164, 0.6414, 0.8932], ["O", 0.2985, 0.1509, 0.8629], ["O", 0.5632, 0.6509, 0.4748], ["O", 0.39, 0.9856, 0.6598], ["O", 0.8849, 0.2496, 0.5262], ["La", 0.5763, 0.2945, 0.8199], ["O", 0.672, 0.9543, 0.9452], ["O", 0.7999, 0.7364, 0.494], ["O", 0.5862, 0.9336, 0.7389], ["O", 0.5622, 0.2812, 0.8876], ["O", 0.4137, 0.2754, 0.7264], ["O", 0.5329, 0.2005, 0.5533], ["Si", 0.5625, 0.246, 0.5999], ["O", 0.7084, 0.8893, 0.8706], ["La", 0.0992, 0.2368, 0.8522], ["O", 0.9887, 0.0851, 0.8751], ["O", 0.6355, 0.1926, 0.9737], ["O", 0.6738, 0.1707, 0.6084], ["O", 0.3349, 0.9417, 0.5806], ["La", 0.7454, 0.2799, 0.9181], ["O", 0.6204, 0.6673, 0.7513], ["Si", 0.8583, 0.8422, 0.517], ["O", 0.2611, 0.9643, 0.827], ["La", 0.9228, 0.4688, 0.7023], ["La", 0.2296, 0.4904, 0.5186], ["La", 0.3351, 0.7301, 0.5819], ["O", 0.5467, 0.6905, 0.8318], ["O", 0.6567, 0.1184, 0.4757], ["O", 0.9665, 0.1556, 0.7958], ["La", 0.5967, 0.5361, 0.5531], ["O", 0.7343, 0.1011, 0.8868], ["O", 0.198, 0.4275, 0.8626], ["Si", 0.3039, 0.0992, 0.8172], ["Si", 0.8777, 0.413, 0.845], ["La", 0.8533, 0.0063, 0.8323], ["O", 0.7383, 0.8681, 0.7895], ["O", 0.5206, 0.3758, 0.5031], ["La", 0.3444, 0.3936, 0.61], ["O", 0.8835, 0.0965, 0.5819], ["O", 0.785, 0.83, 0.7111], ["O", 0.5715, 0.3848, 0.5979], ["O", 0.1595, 0.2731, 0.9266], ["Si", 0.1001, 0.7465, 0.5193], ["La", 0.0261, 0.4974, 0.919], ["O", 0.3258, 0.1281, 0.9485], ["O", 0.8038, 0.2569, 0.7558], ["La", 0.1534, 0.7001, 0.6837]]}, "definitions": "The barrier for holes is the channel's valence edge less the insulator's, and that for electrons is the insulator's conduction edge less the channel's. By our own rule, the glass's valence edge passes over one filled level for every 20 anions, which in oxides usually puts it 0.2 to 0.7 eV under the highest, and with nitrogen can put it further. Its conduction edge passes over up to as many empty levels that are spread over fewer than ten atoms.", "run_times": ["r²SCAN and HSE06 on the channel's crystal in our DFT code (8 atoms): 28 s on 16 vCPUs (AMD EPYC).", "melt, quench and vibrations of the glass with PET-MAD, 6 runs (99 atoms): 2,179 to 2,580 s each on 4 vCPUs (AMD EPYC).", "r²SCAN relaxation of the glass in our DFT code, 6 runs (99 atoms): 121 to 336 s each on 16 vCPUs (AMD EPYC, Intel Xeon).", "levels of the glass in our DFT code, once with HSE06 and twice with dielectric-dependent PBE0, 6 runs (99 atoms): 197 to 767 s each on 16 vCPUs (AMD EPYC, Intel Xeon).", "melt and quench of the insulator on the channel with PET-MAD, 10 runs (243 atoms): 645 to 1,238 s each on 16 vCPUs (AMD EPYC, Intel Xeon).", "r²SCAN relaxation of the stack in our DFT code, 10 runs (243 atoms): 267 to 390 s each on 16 vCPUs (AMD EPYC, Intel Xeon)."]}